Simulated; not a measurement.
{"formula": "Rb2Li2PuO4", "space_group": "C2/m", "property": "relaxed structure and formation energy", "method": {"name": "r²SCAN+U (U = 1 eV on Pu)", "program": "dft", "known_error": "On 18 oxides and halides of Np and Pu in our tests, each left out of the fit of its elements' energies, it missed measured formation enthalpies by 0.04 eV per atom on average, but, partly against estimated enthalpies, it put some halides 0.05 to 0.27 too low."}, "notes": ["A learned potential took the relaxation's first steps, and DFT finished it. No distortion of lower symmetry was looked for, except any that an order of spins or orbitals brings, so the crystal may be unstable against one.", "The values with spin–orbit coupling rest on a further run, with no atom moved and the spins started along c. All the others leave it out.", "The hull is built from a list of measured and predicted phases of these elements, in the same method. Most of those were relaxed by a learned potential and then loosely by DFT, which in a few left the potential's cell as it was.", "The energies of the metals with a U, and of O₂, F₂ and Cl₂, each have a shift that is fitted to measured formation enthalpies.", "The density takes Pu's mass number as 244.", "A label such as O1 counts that element's sites, in the structure's order.", "The formation energy is relative to bcc Rb, bcc Li, Pu's fitted energy and O₂'s fitted energy.", "Our list of phases has no other structure of this formula, so none was compared.", "The moments on plutonium are the spins alone, without the orbital moment, which opposes the spin and is usually as large or larger. The real moments on plutonium, and their order, may be quite different, or they may vanish.", "Plutonium has no stable isotope, so this crystal is radioactive.", "Its gap is called direct or indirect in the zone of the magnetic cell, which is twice as large as the crystal's primitive cell and folds its bands.", "The formation energy isn't corrected for spin–orbit coupling.", "In our tests on NpO₂ and PuO₂, the gap in r²SCAN+U was 0.9 to 1.4 eV too narrow (against the measured gaps in McCleskey et al., J. Appl. Phys. 113, 013515, 2013).", "With spin–orbit coupling a gap in r²SCAN+U is usually too narrow, so it needn't be nearer the real one than the gap without.", "r²SCAN+U can choose the wrong magnetic order, or give one to a crystal that really has none."], "caution": "Some of these results are doubtful; see the notes after them.", "values": {"formation_energy_eV_per_atom": -2.369, "energy_above_hull_meV_per_atom": 0, "band_gap_eV": 2.16, "gap_is_direct": false, "least_direct_gap_eV": 2.2, "density_g_per_cm3": 6.01, "volume_Å3_per_atom": 15.13, "magnetic_order": "antiferromagnetic", "kind_of_order_is_decided_in_this_method": true, "net_moment_μB_per_formula_unit": 0.0, "band_gap_with_spin_orbit_eV": 1.84, "dimensions_of_bonding": 3, "is_polar": false, "nearest_neighbours_Å": {"Li–O": 1.96, "Pu–O": 2.22, "Rb–O": 2.94}, "neighbours": {"Rb": "7 O at 2.94 to 3.19 Å and 3 Li (1 at 3.01 and 2 at 3.13 Å) [1 more O at 3.51 Å]", "Li": "4 O (1 at 1.96, 1 at 1.98 and 2 at 1.99 Å) [LiO₄ tetrahedron, angles 99 to 125°]", "Pu": "6 O (2 at 2.22 and 4 at 2.29 Å) [PuO₆ octahedron, angles 79 to 101°]", "O1": "3 Li (1 at 1.96 and 2 at 1.99 Å), 1 Pu at 2.22 Å and 3 Rb (2 at 2.94 and 1 at 3.19 Å)", "O2": "1 Li at 1.98 Å, 2 Pu at 2.29 Å and 4 Rb (2 at 3.04 and 2 at 3.09 Å)"}, "shortest_distances_of_other_pairs_Å": {"Li–Li": 2.39, "Li–Pu": 2.92, "Rb–Rb": 3.33, "Pu–Pu": 3.52, "Rb–Pu": 3.55}, "lowest_mixture_of_other_formulas": [{"formula": "Rb2PuO3", "space_group": "C2/m", "share_of_atoms": 0.667, "formation_energy_eV_per_atom": -2.512, "structure_is_by_analogy": true}, {"formula": "Li2O", "space_group": "Fm-3m", "share_of_atoms": 0.333, "formation_energy_eV_per_atom": -2.031, "structure_is_from": "the Materials Project"}], "energy_above_that_mixture_meV_per_atom": -17}, "structure": {"cell": {"a": 12.5, "b": 3.52, "c": 6.605, "beta": 110.42}, "sites": [["Rb", "4i", 0.1417, 0, 0.5692], ["Li", "4i", 0.3175, 0, 0.0184], ["Pu", "2a", 0, 0, 0], ["O", "4i", 0.1891, 0, 0.1251], ["O", "4i", 0.4803, 0, 0.2057]], "relaxed_in": "r²SCAN+U (U = 1 eV on Pu)", "before_relaxation": {"source": "a calculated one from the Alexandria database", "space_group": "C2/m", "cell": {"a": 12.616, "b": 3.539, "c": 6.677, "beta": 110.46}, "sites": [["Rb", "4i", 0.1417, 0, 0.5693], ["Li", "4i", 0.3181, 0, 0.0162], ["Pu", "2a", 0, 0, 0], ["O", "4i", 0.188, 0, 0.126], ["O", "4i", 0.4818, 0, 0.2031]]}}, "notes_on_the_results": {"notes": ["Through its 4 O, Li shares edges with 2 Li and 2 Pu, and corners with 2 Li (Li–O–Li 125°) and 1 Pu. Through its 6 O, Pu shares edges with 4 Li and 2 Pu, and corners with 2 Li. That count leaves out Rb.", "The relaxed crystal is itself among the listed phases, one from Alexandria.", "Occupations of the f shells' natural orbitals, out of 1 for each spin, with U = 1 eV on Pu: Pu, majority 0.99 × 4, 0.19, 0.15, 0.14 and minority 0.14, 0.11, 0.10, 0.05, 0.04 × 2, 0.00. These 5f orbitals are found without spin–orbit coupling, which would mix them, so the real states are combinations of them.", "The electrons with a U may settle in several states, and this is the lowest that a search found in this cell."]}, "run_times": {"relaxation_and_ground_state": ["The learned potential PET-OMat, first guess at the structure, which DFT may not use (9 atoms): 14 s on 4 vCPUs (Intel Xeon).", "r²SCAN+U single point, 14 runs (spin-polarised): from 21 s (9 atoms, 48 k-points, light settings) to 56 s (9 atoms, 80 k-points) on 4 vCPUs (Intel Xeon), summing to 8.4 min.", "r²SCAN+U single point, 4 runs (spin-polarised): from 26 s (9 atoms, 288 k-points) to 70 s (36 atoms, 32 k-points, light settings) on 16 vCPUs (Intel Xeon), summing to 3.2 min.", "r²SCAN+U search for the lowest filling of the orbitals, 2 runs (spin-polarised, light settings): 23 s (18 atoms, 12 k-points) and 62 s (9 atoms, 30 k-points) on 4 vCPUs (Intel Xeon).", "r²SCAN+U relaxation, 2 runs (spin-polarised): 56 s (9 atoms, 80 k-points, 8 steps) and 2.1 min (18 atoms, 144 k-points, 4 steps) on 16 vCPUs (Intel Xeon).", "r²SCAN+U single point with band energies, 3 runs (18 atoms, spin-polarised): from 9 s (3×3×3 k-mesh, bands at 13 k-points) to 34 s (144 k-points, bands at 154 k-points) on 16 vCPUs (AMD EPYC), summing to 63 s.", "r²SCAN+U+SOC single point with band energies, 2 runs (18 atoms, 3×3×3 k-mesh): 49 s (bands at 13 k-points) and 15 min (with a search for the band edges over many further k-points) on 16 vCPUs.", "Together these used 6.8 vCPU-hours."]}}